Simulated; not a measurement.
{"formula": "BeAlSiO4(OH)", "space_group": "P2_1/c", "property": "relaxed structure and ground state", "method": {"name": "optB86b-vdW", "program": "VASP 6.6.1", "in_general": "The crystal is relaxed with density functional theory in VASP, a plane-wave PAW code, using optB86b-vdW, a nonlocal van der Waals functional, with spin. DFT starts from a learned potential's guess (PET-MAD or PET-OMat) where that lies near the starting structure, and from the starting structure too where the guess goes far. A few collinear magnetic orders are tried wherever a moment survives, and the relaxation keeps the starting symmetry unless such an order lowers it. All this is at 0 K, for perfectly ordered crystals, without zero-point energy, spin–orbit coupling or a Hubbard U. VASP gives the energies, forces and stresses, and our own optimiser moves the atoms and the cell, with the stress corrected for the finite cutoff."}, "values": {"volume_Å3_per_atom": 8.79, "density_g_per_cm3": 3.04, "formation_energy_eV_per_atom": -2.71, "band_gap_eV": 5.52, "least_direct_gap_eV": 5.66, "magnetic_order": "none"}, "structure": {"cell": {"a": 4.655, "b": 14.379, "c": 4.805, "beta": 100.21}, "sites": [["Be", "4e", 0.0436, 0.199, 0.327], ["Al", "4e", 0.4577, 0.5555, 0.2481], ["H", "4e", 0.5147, 0.2053, 0.4815], ["Si", "4e", 0.0361, 0.6, 0.6771], ["O", "4e", 0.0288, 0.7003, 0.8444], ["O", "4e", 0.1506, 0.6227, 0.3777], ["O", "4e", 0.2622, 0.5314, 0.8818], ["O", "4e", 0.2913, 0.0537, 0.8985], ["O", "4e", 0.3807, 0.1691, 0.3428]], "relaxed_in": "optB86b-vdW", "starting_structure": "a measured one from the Crystallography Open Database", "before_relaxation": {"space_group": "P2_1/c", "cell": {"a": 4.634, "b": 14.322, "c": 4.78, "beta": 100.31}, "sites": [["Be", "4e", 0.0429, 0.1994, 0.3259], ["Al", "4e", 0.4571, 0.5553, 0.2488], ["H", "4e", 0.489, 0.198, 0.437], ["Si", "4e", 0.0364, 0.6003, 0.6775], ["O", "4e", 0.0248, 0.6998, 0.8431], ["O", "4e", 0.1521, 0.623, 0.38], ["O", "4e", 0.263, 0.5324, 0.8818], ["O", "4e", 0.2887, 0.0531, 0.8994], ["O", "4e", 0.3794, 0.168, 0.3404]]}}, "measured": ["Measured at an unlisted temperature: a = 4.634 Å, b = 14.322 Å, c = 4.780 Å and β = 100.31° (Hazen et al., American Mineralogist 71, 977, 1986; COD 9001014). The relaxed volume is 1.4% larger. In the measured cell, the relaxed fractional coordinates put every atom but H within 0.02 Å of its measured place, and every H within 0.25 Å. A measured place of H is often rough, above all where it was found with X-rays, which hardly see H and put it too near the atom that it is bonded to."], "notes_on_the_results": {"notes": ["Relaxed BeAlSiO₄(OH): space group P2_1/c, 36 atoms in the primitive cell, 8.79 Å³ per atom, 3.04 g/cm³", "Neighbours: Be has 4 O (1 at 1.62, 1 at 1.64 and 2 at 1.67 Å) [BeO₄ tetrahedron, angles 104 to 114°]. Al has 6 O at 1.87 to 1.98 Å [AlO₆ octahedron, angles 80 to 99°]. H has 1 O at 0.98 Å, and faces 1 O at 2.14 Å (O–H···O 136°). Si has 4 O (2 at 1.64 and 2 at 1.65 Å) [SiO₄ tetrahedron]. O1 has 1 Si at 1.65 Å and 2 Be at 1.67 Å. O2 has 1 Be at 1.64 Å, 1 Si at 1.65 Å and 1 Al at 1.92 Å. O3 and O4 have 1 Si at 1.64 Å and 2 Al at 1.87 to 1.98 Å. O5 has 1 H at 0.98 Å, 1 Be at 1.62 Å and 1 Al at 1.88 Å. The shortest Be–Si distance is 2.78 Å, Be–Be 2.81 Å, Al–Al 2.87 Å, Be–Al 3.09 Å, Al–Si 3.14 Å and Si–Si 3.33 Å.", "DFT ends in this structure both from the starting structure and from a learned potential's guess.", "Formation energy: −2.710 eV per atom, from hcp Be (space group P6_3/mmc), fcc Al (space group Fm-3m), H₂ molecules, Si (space group Fd-3m) and O₂ molecules.", "Magnetism: no moments survive from a start with parallel spins.", "Band gap (optB86b-vdW): 5.52 eV, indirect, from the zone-boundary point k = (0, 0, 0.5) to Γ. The least direct gap is 5.66 eV, at Γ. Here k is in the reciprocal axes of the conventional cell."]}, "run_times": {"this_calculation": ["The learned potential PET-MAD, first guess at the structure, which DFT may not use (36 atoms): 20 s on 4 vCPUs (AMD EPYC).", "VASP, optB86b-vdW single point, 3 runs (36 atoms): from 1.8 min (16 k-points, spin-polarised, light settings) to 3.3 min (72 k-points) on 32 vCPUs, summing to 7.7 min.", "The learned potential PET-OMat, finite-difference Hessian to precondition DFT's relaxation, 2 runs (36 atoms): 15 s each on 4 vCPUs (AMD EPYC).", "VASP, optB86b-vdW relaxation, 2 runs (36 atoms): 4.3 min (16 k-points, 5 steps) and 9.6 min (12 k-points, 12 steps) on 32 vCPUs (AMD EPYC).", "VASP, optB86b-vdW single point with band energies (36 atoms, 30 k-points, bands at 102 k-points): 5.4 min on 32 vCPUs (AMD EPYC).", "Together these used 14 vCPU-hours."]}}